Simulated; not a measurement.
{"subject": "Diffusion of Zr in place of Rh, with one Rh vacancy, along the Σ3 (111)[1-10] symmetric tilt boundary of RhAl (CsCl type)", "series": ["Vacancies, alone or with a guest, diffusing along the Σ3 (111)[1-10] symmetric tilt boundary of RhAl (CsCl type), in which the moving element changes", "Diffusion of Zr in place of Rh, with one Rh vacancy, along grain boundaries of RhAl (CsCl type), in which the boundary changes"], "method": "Plane-wave PAW r²SCAN, at a cutoff of 450 eV, with no spin–orbit coupling, zero-point energy, tunnelling or entropy. The periodic cell has 112 sites and one defect, 8.4 Å from its images. Its size is fixed, as are the atoms at its second boundary, 12.4 Å away. The perfect crystal's cell has 128 sites, and meshes that are about as dense. The perfect crystal's lowest form was also relaxed in r²SCAN in a cell of 432 sites. That changes its lowest energy by -0.12 eV in r²SCAN, and the segregation energies count from there. PBEsol and RPBE take r²SCAN's change. The perfect crystal's barriers are still the smaller cell's. A learned potential proposed the defect's forms and the hops between them, some of several atoms at once, within about 4.5 Å of the boundary. An optimiser of ours then relaxed on r²SCAN's forces the forms that might be lowest, and the forms and saddles of the lowest routes, aiming at 0.03 eV/Å, on 6 k-points and with a Gaussian smearing of 0.25 eV. Those runs had no spin. For some lesser hop it found only a path that stays under the route's top, and no saddle. Hops in which atoms pass from site to site in a ring round the cell, or that take an antisite about half its width from the rest of the defect, were left out. Each relaxed hop was traced from end to end, in steps that move no atom by more than about 1 Å, so a short one may have no points but its ends and its top. No frequencies were calculated. Each energy is a single point on 39 k-points, with a search for lower electronic states, extrapolated from a smearing of 0.15 eV. There the program solves a few k-points and interpolates to the rest, and the search's trials take a coarser mesh. The other methods are such single points on r²SCAN's deciding structures, on 39 k-points, scaled to their own volume of RhAl: PBEsol (360 eV, lengths × 0.9977) and RPBE (360 eV, lengths × 1.0142). Lengths, charges and moments are r²SCAN's. A route is a chain of hops that carries Zr on without end, at least partly along the named direction, and its migration barrier is its highest point over that defect's lowest form. A guest and its vacancy or extra atom travel together, within about half the cell's width, so routes on which they part are left out. Of the host's atoms only Rh was sent from site to site, so forms and routes with antisites weren't sought, though any that turned up count. They could raise or lower the barrier. Each migration barrier counts from the lowest state in its own cell, so where the boundary binds the mover it can have a higher one than the crystal and still carry more.", "known_errors": "In random cases without a gap, a second search, twice as hard and on another potential, changed the easiest direction's value by 0.03 eV on average (2% of the mean value), and by over 0.1 eV in 4 of 32, and the other direction's by 0.02 eV on average (1% of the mean value), and by over 0.1 eV in 3 of 32. In tests, mostly of metals' grain boundaries, a new search in a cell of about twice the area changed the easiest direction's value by 0.15 eV on average (8% of the mean value), and by over 0.1 eV in 7 of 12, and the other direction's by 0.13 eV on average (6% of the mean value), and by over 0.1 eV in 3 of 11. One ordered boundary or interface at 0 K isn't a real one, which is more disordered and has many routes. ", "lab_check": "Too few measurements could be compared to pass or fail our migration barriers in conducting compounds. The mean error of r²SCAN was 1.56 eV for 3 loosely measured activation energies of guests in films of TiN (205% of their size, with all of ours too high). Such measurements disagree widely, and a film may have open gaps between its grains.", "clean_boundary": {"method": "r²SCAN", "crystal": "CsCl type", "sigma": 3, "disorientation_deg": 60.0, "energy_J_m2": 1.667, "excess_volume_A": 0.4, "work_of_separation_J_m2": 3.26, "roomiest_hole_radius_A": 2.08, "roomiest_hole_radius_in_the_bulk_A": 1.67, "repeat_in_coincidence_cells": 1, "found_by": "A search of 989 trials on interatomic potentials, ranked by the learned PET-MAD, varied the grains' slide, the boundary's number of atoms and its repeat, at the crystal's composition. r²SCAN relaxed the lowest candidates, and this is the lowest of those that ended soundly, or the simplest that ties with it."}, "doubts": ["Some of these results are doubtful; see the notes after them."], "in_the_perfect_crystal": [{"defect": "Zr in place of Rh, with one Rh vacancy", "searched": {"PET-MAD": {"starts": 20, "forms": 5, "paths": 16}, "r²SCAN": {"forms": 3, "paths": 2}}, "forms": [{"form": "A", "Zr": {"neighbours_A": {"Al": [2.73, 2.73, 2.74, 2.74, 2.74, 2.74, 2.76, 2.77], "Rh": [2.9, 2.91, 2.93, 2.94, 3.01, 3.01]}, "next_atom_beyond_those_A": 4.18, "Voronoi_volume_A3": 14.9, "from_the_nearest_Rh_site_A": 0.07, "Bader_charge_e": 1.19}, "emptiest_Rh_site_before_it_was_emptied": {"neighbours_A": {"Al": [2.58, 2.58, 2.58, 2.58, 2.58, 2.58, 2.58, 2.58], "Rh": [2.98, 2.98, 2.98, 2.98, 2.98, 2.98]}, "next_atom_beyond_those_A": 4.21, "Voronoi_volume_A3": 13.2}, "nearest_atom_to_that_site_now_A": 2.36, "Zr_to_that_A": 4.14, "over_the_lowest_form_eV": {"r²SCAN": 0.0}}, {"form": "B", "Zr": {"neighbours_A": {"Al": [2.71, 2.71, 2.71, 2.71, 2.74, 2.74, 2.74, 2.74], "Rh": [2.86, 2.92, 2.92, 2.93, 2.94]}, "next_atom_beyond_those_A": 4.16, "Voronoi_volume_A3": 14.9, "from_the_nearest_Rh_site_A": 0.1, "Bader_charge_e": 0.92}, "emptiest_Rh_site_before_it_was_emptied": {"neighbours_A": {"Al": [2.58, 2.58, 2.58, 2.58, 2.58, 2.58, 2.58, 2.58], "Rh": [2.98, 2.98, 2.98, 2.98, 2.98, 2.98]}, "next_atom_beyond_those_A": 4.21, "Voronoi_volume_A3": 13.2}, "nearest_atom_to_that_site_now_A": 2.5, "Zr_to_that_A": 3.08, "over_the_lowest_form_eV": {"r²SCAN": 1.1}}], "main_hops": [{"hop": 1, "between_forms": ["B", "B"], "atoms_that_move_A": [["Zr", 3.18]], "Zr_at_the_top": {"neighbours_A": {"Al": [2.49, 2.49, 2.49, 2.49]}, "next_atom_beyond_those_A": 3.32, "Voronoi_volume_A3": 18.4, "Bader_charge_e": 0.25}, "top_over_its_two_ends_eV": {"r²SCAN": [0.89, 0.89]}, "top_over_the_lowest_form_eV": {"r²SCAN": 1.99}}, {"hop": 2, "between_forms": ["A", "B"], "atoms_that_move_A": [["Rh", 3.05]], "Rh_at_the_top": {"neighbours_A": {"Al": [2.32, 2.32, 2.34, 2.35]}, "next_atom_beyond_those_A": 3.15, "Voronoi_volume_A3": 17.1, "Bader_charge_e": -1.89, "moment_muB": 0.02}, "top_over_its_two_ends_eV": {"r²SCAN": [3.92, 2.82]}, "top_over_the_lowest_form_eV": {"r²SCAN": 3.92}}], "lowest_route_in_any_direction": {"hops_in_a_repeat": 5, "repeat_A": 2.98, "highest_hop": 2, "migration_barrier_eV": {"r²SCAN": 3.92, "PBEsol": 3.84, "RPBE": 3.47}}}], "at_the_boundary": [{"defect": "Zr in place of Rh, with one Rh vacancy", "searched": {"PET-MAD": {"starts": 47, "forms": 31, "paths": 55}, "r²SCAN": {"forms": 9, "paths": 7}}, "forms": [{"form": "A", "Zr": {"height_A": 1.12, "neighbours_A": {"Rh": [2.67, 2.77, 2.77, 3.0], "Al": [2.82, 2.86, 2.89, 2.89, 3.03, 3.03, 3.23, 3.23, 3.3]}, "next_atom_beyond_those_A": 3.4, "Voronoi_volume_A3": 17.3, "from_the_nearest_Rh_site_A": 0.83}, "emptiest_Rh_site_before_it_was_emptied": {"height_A": 1.93, "neighbours_A": {"Al": [2.53, 2.53, 2.53, 2.55, 2.55, 2.55, 2.55], "Rh": [2.99, 2.99, 2.99, 3.11, 3.11, 3.11]}, "next_atom_beyond_those_A": 3.87, "Voronoi_volume_A3": 14.4}, "nearest_atom_to_that_site_now_A": 1.81, "Zr_to_that_A": 4.29, "over_the_lowest_form_eV": {"r²SCAN": 0.0}}, {"form": "B", "Zr": {"height_A": 0.21, "neighbours_A": {"Al": [2.77, 2.88, 2.89, 2.89, 2.99, 3.07, 3.07, 3.08], "Rh": [2.89, 2.89, 2.9, 3.24, 3.25, 3.25]}, "next_atom_beyond_those_A": 4.22, "Voronoi_volume_A3": 18.4, "from_the_nearest_Rh_site_A": 0.21}, "emptiest_Rh_site_before_it_was_emptied": {"height_A": 1.93, "neighbours_A": {"Al": [2.53, 2.53, 2.53, 2.55, 2.55, 2.55, 2.55], "Rh": [2.99, 2.99, 2.99, 3.11, 3.11, 3.11]}, "next_atom_beyond_those_A": 3.87, "Voronoi_volume_A3": 14.4}, "nearest_atom_to_that_site_now_A": 2.08, "Zr_to_that_A": 5.16, "over_the_lowest_form_eV": {"r²SCAN": 0.57}}, {"form": "C", "Zr": {"height_A": 0.08, "neighbours_A": {"Al": [2.82, 2.82, 2.82, 2.82, 2.86, 2.86, 2.86, 2.92], "Rh": [3.03, 3.03, 3.05, 3.17, 3.17]}, "next_atom_beyond_those_A": 4.18, "Voronoi_volume_A3": 18.3, "from_the_nearest_Rh_site_A": 0.08}, "emptiest_Rh_site_before_it_was_emptied": {"height_A": 1.93, "neighbours_A": {"Al": [2.53, 2.53, 2.53, 2.55, 2.55, 2.55, 2.55], "Rh": [2.99, 2.99, 2.99, 3.11, 3.11, 3.11]}, "next_atom_beyond_those_A": 3.87, "Voronoi_volume_A3": 14.4}, "nearest_atom_to_that_site_now_A": 2.45, "Zr_to_that_A": 3.15, "over_the_lowest_form_eV": {"r²SCAN": 1.18}}, {"form": "D", "Zr": {"height_A": 1.04, "neighbours_A": {"Al": [2.74, 2.74, 2.85, 2.92, 3.02, 3.02, 3.22, 3.22, 3.38], "Rh": [2.81, 2.81, 2.98]}, "next_atom_beyond_those_A": 3.45, "Voronoi_volume_A3": 19.1, "from_the_nearest_Rh_site_A": 0.91}, "emptiest_Rh_site_before_it_was_emptied": {"height_A": 0.0, "neighbours_A": {"Al": [2.71, 2.71, 2.72, 2.72, 2.72, 2.72, 2.72, 2.72], "Rh": [3.11, 3.11, 3.11, 3.11, 3.11, 3.11]}, "next_atom_beyond_those_A": 4.21, "Voronoi_volume_A3": 16.2}, "nearest_atom_to_that_site_now_A": 2.48, "Zr_to_that_A": 2.48, "over_the_lowest_form_eV": {"r²SCAN": 2.12}}, {"form": "E", "Zr": {"height_A": 0.0, "neighbours_A": {"Al": [2.82, 2.83, 2.84, 2.89, 2.89, 2.9, 2.91, 2.97], "Rh": [3.07, 3.08, 3.09, 3.09, 3.18, 3.25]}, "next_atom_beyond_those_A": 4.04, "Voronoi_volume_A3": 18.3, "from_the_nearest_Rh_site_A": 0.08}, "emptiest_Rh_site_before_it_was_emptied": {"height_A": 0.0, "neighbours_A": {"Al": [2.71, 2.71, 2.72, 2.72, 2.72, 2.72, 2.72, 2.72], "Rh": [3.11, 3.11, 3.11, 3.11, 3.11, 3.11]}, "next_atom_beyond_those_A": 4.21, "Voronoi_volume_A3": 16.2}, "nearest_atom_to_that_site_now_A": 2.22, "Zr_to_that_A": 4.21, "host_atoms_well_off_their_sites": 1, "over_the_lowest_form_eV": {"r²SCAN": 2.49}}], "main_hops": [{"hop": 1, "between_forms": ["D", "C"], "atoms_that_move_A": [["Zr", 2.51]], "Zr_at_the_top": {"height_A": 0.65, "neighbours_A": {"Al": [2.66, 2.66, 2.73, 2.89, 2.89], "Rh": [2.81]}, "next_atom_beyond_those_A": 3.25, "Voronoi_volume_A3": 21.2}, "top_over_its_two_ends_eV": {"r²SCAN": [0.42, 1.36]}, "top_over_the_lowest_form_eV": {"r²SCAN": 2.54}}, {"hop": 2, "between_forms": ["C", "one that isn't listed"], "atoms_that_move_A": [["Rh", 3.17]], "Rh_at_the_top": {"height_A": 0.3, "neighbours_A": {"Al": [2.44, 2.45, 2.57, 2.61, 2.68], "Rh": [2.69]}, "next_atom_beyond_those_A": 3.12, "Voronoi_volume_A3": 18.6}, "top_over_the_lowest_form_eV": {"r²SCAN": 2.66}}, {"hop": 3, "between_forms": ["A", "one that isn't listed"], "atoms_that_move_A": [["Rh", 2.07], ["Al", 1.99], ["Al", 0.86], ["Al", 0.85]], "Rh_at_the_top": {"height_A": 0.02, "neighbours_A": {"Al": [2.4, 2.42, 2.42, 2.5, 2.51, 2.86], "Rh": [2.6]}, "next_atom_beyond_those_A": 3.06, "Voronoi_volume_A3": 15.4}, "top": "A saddle that converged only to 0.02 eV/Å.", "top_over_the_lowest_form_eV": {"r²SCAN": 2.73}}, {"hop": 4, "between_forms": ["B", "E"], "atoms_that_move_A": [["Rh", 2.25]], "Rh_at_the_top": {"height_A": 0.33, "neighbours_A": {"Al": [2.37, 2.37, 2.58, 2.58, 2.65, 2.72], "Rh": [2.69]}, "next_atom_beyond_those_A": 3.17, "Voronoi_volume_A3": 16.8}, "top_over_its_two_ends_eV": {"r²SCAN": [2.19, 0.27]}, "top_over_the_lowest_form_eV": {"r²SCAN": 2.76}}], "lowest_route_along_[1-10]": {"hops_in_a_repeat": 16, "repeat_A": {"[1-10]": 2.11, "[11-2]": 3.65}, "highest_hop": 4, "migration_barrier_eV": {"r²SCAN": 2.76, "PBEsol": 2.77, "RPBE": 2.39}}, "lowest_route_along_[11-2]": {"hops_in_a_repeat": 16, "repeat_A": {"[1-10]": 2.11, "[11-2]": 3.65}, "highest_hop": 4, "migration_barrier_eV": {"r²SCAN": 2.76, "PBEsol": 2.77, "RPBE": 2.39}}}], "result": {"in the perfect crystal": {"migration_barrier_eV": {"r²SCAN": 3.92, "PBEsol": 3.84, "RPBE": 3.47}}, "along [1-10]": {"migration_barrier_eV": {"r²SCAN": 2.76, "PBEsol": 2.77, "RPBE": 2.39}}, "along [11-2]": {"migration_barrier_eV": {"r²SCAN": 2.76, "PBEsol": 2.77, "RPBE": 2.39}}, "segregation_energy_eV_negative_if_bound": {"r²SCAN": -2.89, "PBEsol": -2.88, "RPBE": -2.5}, "easiest_top_over_the_lowest_state_in_the_perfect_crystal_eV": {"r²SCAN": -0.13, "PBEsol": -0.11, "RPBE": -0.1}, "easiest_direction_less_the_perfect_crystal_eV": {"r²SCAN": -1.16, "PBEsol": -1.07, "RPBE": -1.08}, "agreement": "The methods agree on the sign. In r²SCAN, PBEsol and RPBE the migration barrier is lower along the boundary. They span 0.09 eV, or 8% of the largest.", "with_the_segregation_energy_counted": {"about": "That difference plus the segregation energy is the change in the activation energy of the flux that this defect carries, while it's dilute and in equilibrium with the perfect crystal. A strongly bound one soon fills its sites, and then gains less. Another defect may carry more.", "easiest_direction_less_the_perfect_crystal_eV": {"r²SCAN": -4.06, "PBEsol": -3.95, "RPBE": -3.57}, "agreement": "The methods agree on the sign. In r²SCAN, PBEsol and RPBE that flux has a lower activation energy along the boundary. They span 0.49 eV, or 12% of the largest."}, "log10_rates": {"about": "The common logarithm of (kT/h) exp(−E/kT), per second, with that migration barrier as E. The prefactor is assumed, and entropies and correlation are left out, so it may be off by a few powers of ten. It's for a defect that is already there.", "at_100_C": {"easiest direction": {"r²SCAN": -24.4, "PBEsol": -24.5, "RPBE": -19.4, "spread": 5.1}, "perfect crystal": {"r²SCAN": -40.1, "PBEsol": -39.0, "RPBE": -34.0, "spread": 6.1}}, "at_400_C": {"easiest direction": {"r²SCAN": -7.5, "PBEsol": -7.6, "RPBE": -4.7, "spread": 2.9}, "perfect crystal": {"r²SCAN": -16.2, "PBEsol": -15.6, "RPBE": -12.8, "spread": 3.4}}}}, "structures": {"of": "Zr in place of Rh, with one Rh vacancy, at the boundary, relaxed in r²SCAN", "cell_A": [[8.4246, 0.0, 0.0], [4.2123, 7.2959, 0.0], [0.0, 0.0, 24.8671]], "boundary_at_z_A": 12.43, "symbols": "Al Al Al Al Al Al Al Al Rh Rh Rh Rh Rh Rh Rh Rh Rh Rh Rh Rh Al Al Al Al Al Al Al Al Al Al Al Al Al Al Al Al Al Al Al Al Al Al Al Al Al Al Al Al Al Al Al Al Al Al Al Al Al Al Al Al Al Al Al Al Al Al Al Al Rh Rh Rh Rh Rh Rh Rh Rh Rh Rh Rh Rh Rh Rh Rh Rh Rh Rh Rh Rh Rh Rh Rh Rh Rh Rh Rh Rh Rh Rh Rh Rh Rh Rh Rh Rh Rh Rh Rh Rh Rh Rh Zr", "lowest_form_A": [[0.0, 0.0, 1.22], [0.0, 0.0, 23.64], [2.11, 3.65, 1.22], [2.11, 3.65, 23.64], [4.21, 0.0, 1.22], [4.21, 0.0, 23.64], [6.32, 3.65, 1.22], [6.32, 3.65, 23.64], [2.11, 1.22, 0.0], [4.21, 2.43, 1.93], [4.21, 2.43, 22.93], [4.21, 4.86, 0.0], [6.32, 6.08, 1.93], [6.32, 6.08, 22.93], [6.32, 1.22, 0.0], [8.43, 2.43, 1.93], [8.43, 2.43, 22.93], [8.43, 4.86, 0.0], [10.53, 6.08, 1.93], [10.53, 6.08, 22.93], [2.11, 1.21, 2.72], [4.22, 2.42, 4.49], [0.02, -0.02, 6.24], [2.12, 1.2, 8.02], [4.29, 2.4, 9.71], [-0.07, -0.75, 11.15], [-0.05, 0.08, 13.53], [4.17, 2.46, 15.14], [2.08, 1.23, 16.91], [-0.02, 0.01, 18.63], [4.2, 2.44, 20.38], [2.1, 1.22, 22.15], [4.22, 4.86, 2.72], [6.33, 6.07, 4.49], [2.13, 3.63, 6.24], [4.23, 4.85, 8.06], [6.38, 6.02, 9.71], [2.72, 4.08, 11.15], [2.0, 3.64, 13.53], [6.27, 6.09, 15.14], [4.18, 4.88, 16.88], [2.09, 3.66, 18.63], [6.31, 6.08, 20.38], [4.21, 4.87, 22.15], [6.32, 1.21, 2.71], [8.44, 2.42, 4.48], [4.22, -0.01, 6.23], [6.36, 1.2, 7.96], [8.39, 2.45, 9.63], [4.41, -0.12, 11.2], [4.17, 0.02, 13.65], [8.39, 2.44, 15.15], [6.29, 1.22, 16.91], [4.19, 0.01, 18.64], [8.41, 2.44, 20.38], [6.32, 1.22, 22.15], [8.43, 4.86, 2.71], [10.54, 6.07, 4.48], [6.33, 3.64, 6.22], [8.46, 4.83, 7.96], [10.51, 6.08, 9.58], [6.24, 3.68, 11.18], [6.29, 3.66, 13.66], [10.51, 6.08, 15.14], [8.4, 4.88, 16.91], [6.3, 3.66, 18.65], [10.52, 6.08, 20.38], [8.42, 4.87, 22.15], [0.01, -0.01, 3.68], [2.13, 1.2, 5.37], [4.23, 2.42, 7.1], [0.06, 0.0, 8.81], [4.25, 2.39, 12.44], [2.08, 1.23, 14.31], [-0.02, 0.01, 16.06], [4.19, 2.44, 17.78], [2.09, 1.22, 19.5], [-0.01, 0.0, 21.18], [2.12, 3.64, 3.68], [4.23, 4.86, 5.38], [6.34, 6.07, 7.1], [2.13, 3.59, 8.82], [6.37, 6.06, 12.43], [4.19, 4.87, 14.3], [2.08, 3.65, 16.06], [6.29, 6.09, 17.78], [4.2, 4.87, 19.49], [2.1, 3.65, 21.18], [4.22, -0.01, 3.68], [6.33, 1.2, 5.36], [8.45, 2.41, 7.04], [4.22, -0.01, 8.78], [6.42, 1.18, 10.55], [8.32, 2.49, 12.5], [6.27, 1.23, 14.37], [4.18, 0.02, 16.1], [8.4, 2.44, 17.78], [6.3, 1.22, 19.5], [4.2, 0.0, 21.18], [6.33, 3.64, 3.68], [8.44, 4.86, 5.36], [10.56, 6.06, 7.07], [6.35, 3.63, 8.75], [8.5, 4.78, 10.55], [10.51, 6.09, 12.51], [8.38, 4.89, 14.37], [6.28, 3.66, 16.11], [10.51, 6.09, 17.77], [8.41, 4.87, 19.5], [6.31, 3.65, 21.18], [1.97, 1.29, 11.32]], "top_of_the_easiest_route_A": [[0.0, 0.0, 1.22], [0.0, 0.0, 23.64], [2.11, 3.65, 1.22], [2.11, 3.65, 23.64], [4.21, 0.0, 1.22], [4.21, 0.0, 23.64], [6.32, 3.65, 1.22], [6.32, 3.65, 23.64], [2.11, 1.22, 0.0], [4.21, 2.43, 1.93], [4.21, 2.43, 22.93], [4.21, 4.86, 0.0], [6.32, 6.08, 1.93], [6.32, 6.08, 22.93], [6.32, 1.22, 0.0], [8.43, 2.43, 1.93], [8.43, 2.43, 22.93], [8.43, 4.86, 0.0], [10.53, 6.08, 1.93], [10.53, 6.08, 22.93], [2.11, 1.21, 2.7], [4.22, 2.43, 4.44], [0.02, -0.02, 6.19], [2.13, 1.2, 7.92], [4.25, 2.4, 9.48], [0.01, -0.01, 11.16], [-0.04, 0.02, 13.7], [4.19, 2.44, 15.26], [2.09, 1.22, 16.95], [-0.01, 0.0, 18.68], [4.2, 2.44, 20.42], [2.1, 1.22, 22.17], [4.21, 4.86, 2.7], [6.33, 6.07, 4.47], [2.11, 3.64, 6.22], [4.24, 4.84, 7.92], [6.42, 6.02, 9.74], [1.32, 4.1, 11.19], [1.95, 3.73, 13.7], [6.29, 6.09, 15.16], [4.2, 4.86, 16.95], [2.09, 3.65, 18.69], [6.31, 6.08, 20.41], [4.21, 4.86, 22.17], [6.32, 1.21, 2.69], [8.44, 2.43, 4.46], [4.22, -0.02, 6.17], [6.35, 1.2, 7.86], [8.48, 2.35, 9.61], [4.39, -0.08, 11.07], [4.22, -0.07, 13.65], [8.41, 2.41, 15.21], [6.3, 1.22, 16.95], [4.2, 0.01, 18.68], [8.42, 2.43, 20.41], [6.32, 1.22, 22.17], [8.43, 4.86, 2.7], [10.54, 6.07, 4.46], [6.33, 3.64, 6.17], [8.46, 4.84, 8.0], [10.63, 6.06, 9.61], [6.48, 3.53, 11.07], [6.38, 3.66, 13.65], [10.54, 6.09, 15.21], [8.41, 4.87, 17.04], [6.3, 3.65, 18.68], [10.52, 6.09, 20.41], [8.42, 4.87, 22.18], [0.0, -0.0, 3.66], [2.11, 1.2, 5.32], [4.21, 2.43, 6.96], [0.05, -0.03, 8.7], [2.21, 1.19, 10.48], [2.12, 1.24, 14.43], [-0.01, 0.0, 16.16], [4.2, 2.43, 17.85], [2.1, 1.22, 19.54], [-0.01, 0.0, 21.21], [2.11, 3.64, 3.66], [4.22, 4.87, 5.32], [6.35, 6.06, 7.05], [2.11, 3.64, 8.79], [4.28, 4.78, 10.47], [7.59, 5.34, 12.1], [4.19, 4.83, 14.43], [2.09, 3.65, 16.2], [6.3, 6.08, 17.83], [4.2, 4.87, 19.54], [2.1, 3.65, 21.21], [4.22, -0.01, 3.66], [6.34, 1.2, 5.31], [8.45, 2.42, 7.03], [4.24, -0.01, 8.65], [6.36, 1.19, 10.36], [8.45, 2.31, 12.44], [6.28, 1.23, 14.42], [4.19, 0.01, 16.15], [8.4, 2.43, 17.84], [6.31, 1.22, 19.54], [4.2, 0.0, 21.21], [6.33, 3.64, 3.66], [8.44, 4.85, 5.33], [10.55, 6.06, 7.03], [6.34, 3.62, 8.65], [10.65, 6.12, 12.44], [8.43, 4.86, 14.61], [6.29, 3.65, 16.15], [10.52, 6.1, 17.84], [8.41, 4.87, 19.55], [6.31, 3.65, 21.21], [4.03, 2.54, 12.29]]}, "notes_on_the_results": {"doubts": ["For Zr in place of Rh, with one Rh vacancy, at the boundary: its route along [1-10] passes a form with an atom on another element's site, and such routes weren't sought systematically.", "For Zr in place of Rh, with one Rh vacancy, at the boundary: its route along [11-2] passes a form with an atom on another element's site, and such routes weren't sought systematically."]}, "run_times": ["search for forms and paths on the learned potential PET-MAD (111 atoms): 569 s on 16 vCPUs (Intel Xeon 6975P-C).", "force constants on the learned potential PET-MAD, from which DFT's optimiser starts, 5 runs (111 atoms): 42 to 150 s each on 8 vCPUs (AMD EPYC 9755).", "r²SCAN relaxations of forms, paths and saddles in the DFT code, 7 runs (111 atoms): 9 to 91 s each on one H100.", "search for forms and paths on the learned potential PET-MAD, 9 runs (111 to 127 atoms): 1 to 538 s each on 8 vCPUs (AMD EPYC 9755).", "r²SCAN single point, with a search for lower electronic states, in the DFT code, 10 runs (111 to 112 atoms): 713 to 1,158 s each on 8 vCPUs (AMD EPYC 9755, Intel Xeon).", "PBEsol stresses of the perfect crystal, for its lattice, in the DFT code (2 atoms): 10 s on 16 vCPUs (AMD EPYC).", "PBEsol single point, with a search for lower electronic states, in the DFT code, 4 runs (111 to 112 atoms): 321 to 355 s each on 8 vCPUs (AMD EPYC 9755, Intel Xeon).", "RPBE stresses of the perfect crystal, for its lattice, in the DFT code (2 atoms): 8 s on 16 vCPUs (AMD EPYC).", "RPBE single point, with a search for lower electronic states, in the DFT code, 4 runs (111 to 112 atoms): 334 to 503 s each on 8 vCPUs (AMD EPYC, AMD EPYC 9755).", "r²SCAN relaxations of forms, paths and saddles in the DFT code, 5 runs (127 atoms): 273 to 917 s each on 8 vCPUs (AMD EPYC 9755).", "r²SCAN single point, with a search for lower electronic states, in the DFT code, 7 runs (127 to 432 atoms): 32 to 165 s each on one H100.", "PBEsol single point, with a search for lower electronic states, in the DFT code, 2 runs (127 atoms): 18 to 21 s each on one H100.", "RPBE single point, with a search for lower electronic states, in the DFT code, 2 runs (127 atoms): 21 to 22 s each on one H100.", "r²SCAN single point, with a search for lower electronic states, in the DFT code (128 atoms): 207 s on 16 vCPUs (AMD EPYC).", "PBEsol single point, with a search for lower electronic states, in the DFT code (128 atoms): 87 s on 16 vCPUs (AMD EPYC).", "RPBE single point, with a search for lower electronic states, in the DFT code (128 atoms): 80 s on 16 vCPUs (AMD EPYC).", "r²SCAN relaxation (127 atoms): 156 s on 8 vCPUs (AMD EPYC 9755).", "r²SCAN relaxation (431 atoms): 17 s on one H100."]}